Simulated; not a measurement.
{"formula": "Y2ZnSi", "space_group": "P2_1/m", "property": "magnetic ground state among collinear orders", "method": {"name": "r²SCAN", "program": "dft", "known_error": "On metals with no moment on V to Ni or in an f shell in our tests, it told rightly whether a magnet has a net moment or is an antiferromagnet in 4 of 7, gave moments to 7 of 18 that have no magnetic order, and made weak magnets' moments several times too large. Its competing phases and elements may have used any of our builds. Put on one zero, their energies agreed within 0.13 meV per atom in nine of ten, but about one magnetic run in fifty ended in another state."}, "notes": ["The moments are spins alone, and a site's is that within a sphere whose radius is about 0.4 of its atom's shortest bond.", "A label such as Y1 counts that element's sites, in the structure's order.", "The polarisation is averaged over about 0.1 eV."], "caution": "Some of these results are doubtful; see the notes after them.", "structure": {"cell": {"a": 5.78, "b": 4.033, "c": 8.311, "beta": 108.92}, "sites": [["Y", "2e", 0.2098, 0.25, 0.4288], ["Y", "2e", 0.7139, 0.25, 0.9296], ["Zn", "2e", 0.645, 0.25, 0.284], ["Si", "2e", 0.1441, 0.25, 0.7868]], "relaxed_in": "r²SCAN", "starting_structure": "a calculated one from the Alexandria database"}, "values": {"magnetic_order": "ferromagnetic", "kind_of_order_is_decided_in_this_method": true, "net_moment_μB_per_formula_unit": 0.63, "magnetisation_T": 0.08, "site_moments_μB": {"Y1": 0.12, "Y2": 0.11}, "spin_polarisation_at_fermi_level_percent": 23, "list_of_orders": [{"order": "parallel spins", "energy_meV_per_magnetic_atom": 0}, {"order": "no moments", "energy_meV_per_magnetic_atom": 15.8}]}, "ground_state": {"method": "r²SCAN", "program": "dft", "energy_above_hull_meV_per_atom": 16}, "notes_on_the_results": {"notes": ["By their coarse meshes of k-points, the list's energies can be several meV off.", "DFT often gives a metal weak moments that the real one lacks, so this one's may not be real.", "This is the lowest state found from seven collinear starts. The list's distances and energies, per Y, are from rougher runs with fewer k-points, on the structure relaxed from parallel spins. With the two compared states relaxed and with the full k-points, the best other state lies 13.1 meV per Y higher."]}}